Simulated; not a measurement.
{"formula": "Pd4CuTe", "space_group": "Cmcm", "property": "electric field gradients and quadrupole couplings", "method": {"name": "r²SCAN", "program": "our DFT code", "known_error": "In our tests on 74 crystals, 83 quadrupole couplings of various elements lay typically 10% from the measured ones, and within 25% four times in five, though small ones can be far off."}, "notes": ["The gradients are for atoms at rest. Vzz is the tensor's principal value of largest size. A coupling is the size of eQVzz/h, for the isotope's tabulated quadrupole moment Q (Stone, IAEA, INDC(NDS)-0833, 2021). A site's number counts its element's sites in the structure's order.", "Spin–orbit coupling is left out, which can move the gradients at and beside Te. In our tests it moved some heavy elements' by next to nothing, and Bi's in Bi₂Se₃ by over half."], "caution": "Some of these results are doubtful; see the notes after them.", "values": {"sites": {"Pd1": {"Vzz_1e21_V_per_m2": 6.35, "asymmetry": 0.11, "isotope": "105Pd", "quadrupole_coupling_size_MHz": 101, "highest_NQR_line_MHz": 30.3}, "Pd2": {"Vzz_1e21_V_per_m2": 1.85, "asymmetry": 0.86, "isotope": "105Pd", "quadrupole_coupling_size_MHz": 29.6, "highest_NQR_line_MHz": 8.0}, "Pd3": {"Vzz_1e21_V_per_m2": 3.76, "asymmetry": 0.97, "isotope": "105Pd", "quadrupole_coupling_size_MHz": 60.0, "highest_NQR_line_MHz": 15.9}, "Cu": {"Vzz_1e21_V_per_m2": -1.64, "asymmetry": 0.8, "Vzz_axis": "along c", "isotope": "63Cu", "quadrupole_coupling_size_MHz": 8.72, "highest_NQR_line_MHz": 4.8}, "Te": {"Vzz_1e21_V_per_m2": -4.7, "asymmetry": 0.26}}}, "structure": {"cell": {"a": 4.065, "b": 12.255, "c": 7.502}, "sites": [["Pd", "4a", 0, 0, 0], ["Pd", "4c", 0, 0.1619, 0.25], ["Pd", "8f", 0, 0.3407, 0.0082], ["Cu", "4c", 0, 0.5133, 0.25], ["Te", "4c", 0, 0.8314, 0.25]], "relaxed_in": "r²SCAN", "starting_structure": "a calculated one from the Alexandria database"}, "ground_state": {"method": "r²SCAN", "program": "our DFT code", "energy_above_hull_meV_per_atom": 46, "magnetic_order": "none"}, "notes_on_the_results": {"notes": ["By Löwdin's projections, Cu's d orbitals hold 9.81 electrons, and dxy + dx²−y² − (dxz + dyz)/2 − dz² is 0.00, with z along the axis of Vzz. These counts move charge from anions to cations, so they compare only between sites with like neighbours, and to about 0.03 electron. A positive imbalance makes Vzz more positive, but uneven p orbitals, which aren't counted, often outweigh it.", "The gradient at Pd1, Pd2 and Pd3 is what is left of large parts that cancel. In our repeats of gradients over 0.3 × 10²¹ V/m² that passed our other checks, our DFT code's and VASP's sizes differed by over a quarter at 3 of 36 sites of Pd and 12 of 55 of Pt.", "At Pd1, Pd2, Pd3 and Te, a coarser mesh of k-points may change the gradient by up to a quarter, or by 0.04 × 10²¹ V/m² where it is small.", "Where the asymmetry is near 1, Vzz's sign and axis say little."]}, "run_times": {"this_property": ["Our DFT code, r²SCAN single point with electric field gradients (12 atoms, 1,120 k-points): 14 s on 16 vCPUs (AMD EPYC).", "Our DFT code, r²SCAN single point with electric field gradients (12 atoms, 480 k-points): 63 s on 4 vCPUs (Intel Xeon).", "Our DFT code, r²SCAN single point (12 atoms, 480 k-points): 1.8 min on 4 vCPUs (Intel Xeon).", "Together these used 15 vCPU-minutes."]}}